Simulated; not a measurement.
{"material": "P6₃/mmc Nb₂GaC(0001) on P6₃/mmc Nb₄AlC₃(0001)", "family": "joints between two conductors", "design": {"substrate": "Nb4AlC3", "film": "Nb2GaC", "fit": 1}, "method": "One abrupt interface between two stoichiometric slabs in vacuum, at 0 K, with the film strained to the substrate. Each crystal was relaxed beforehand in r²SCAN+rVV10 in VASP. The learned potential PET-MAD ranked its faces and endings, and with D3 chose the arrangement, and but for a ferromagnet set the film's thinning and inner displacements and each slab's far face, which DFT holds as they are. r²SCAN+rVV10 in our DFT code (PAW, 480 eV, dipole correction) relaxed up to 6 Å on each side of the interface, and the same atoms of each slab alone, for up to three pairs of endings. The values are those of the pair with the highest work of separation less what its two cuts cost in the potential.", "check_against_measurements": {"summary": "The works were compared with published values for 30 pairs. The 6 pairs of solid elements, whose values rest on estimated surface energies, were 0.27 J/m² off (root mean square), but the 24 of a metal on a carbide, nitride or boride, mostly measured as liquid drops and then raised by 28% (the median by which the solid metals' calculated surface energies exceed their liquids' measured surface tensions), were 1.3 J/m² too high on average, and their differences hardly beat predicting none (1.15 against 1.26 J/m²). The work functions of 41 faces, nearly all of elements, were 0.31 eV off, and 0.11 eV too low on average. Works between other compounds, and the distance, are unchecked. About a fifth of the library was added after this comparison: most of its magnets, ordered alloys and semimetals, every crystal of over 24 atoms, and those with Pr, Nd or a noble gas.", "properties": {"work of separation": {"bar": "missed, with an error in a change of 1.18 J/m², against a bar of 0.45 and 1.44 for predicting no change", "least_change_taken_as_resolved": "1.45 J/m²"}, "contact potential": {"bar": "missed, with an error in a change of 0.41 eV, against a bar of 0.30 and 0.82 for predicting no change", "least_change_taken_as_resolved": "0.45 eV"}}}, "known_limit": "Where a line on other endings gives only their values, their warnings weren't printed. Such an ending may have a field, charge in its bands, next to no gap or rearranged atoms, as about half of those in a test of junctions did.", "warnings": ["Nothing tests whether the two crystals would react, or whether this interface could be grown. Other faces, endings or oxygen contents can give very different values."], "substrate": {"formula": "Nb4AlC3", "space_group": "P6_3/mmc", "lattice_lengths_A": [3.135, 3.135, 24.262], "face": "(0001)", "cells_in_the_ending": 1, "outer_planes_before_relaxing": "Nb, C at 1.2 Å, Nb at 2.5 Å", "bare_work_function_eV": 4.6}, "film": {"formula": "Nb2GaC", "space_group": "P6_3/mmc", "lattice_lengths_A": [3.126, 3.126, 13.54], "face": "(0001)", "cells_in_the_ending": 1, "outer_planes_before_relaxing": "Nb, C at 1.2 Å, Nb at 2.5 Å", "bare_work_function_eV": 4.76}, "fit": "1 cell of Nb₂GaC(0001) on 1 of Nb₄AlC₃(0001), with [2-1-10] along [11-20], in 8.5 Å² and 16 atoms; the film is strained by +0.3% and +0.3% in the plane and −0.2% along its normal", "values": {"work_of_separation_J_per_m2": 5.55, "shortest_distance_across_A": 3.08, "contact_potential_eV": 0.16}, "standard_errors": {}, "definitions": {"work_of_separation_J_per_m2": "The energy to part the interface into two relaxed slabs, with the film still strained.", "shortest_distance_across_A": "The shortest distance between an atom of the substrate and one of the film.", "contact_potential_eV": "The film's work function less the substrate's, on the bare faces that join."}, "search": ["the learned potential PET-MAD, with D3's dispersion, relaxed 64 placings of 4 pairs of endings, and has a work of separation of 6.07 J/m² for this one", "Nb₄AlC₃ ends, before relaxing and in one cell of its face, in Nb, C at 1.2 Å, Nb at 2.5 Å", "Nb₂GaC ends, before relaxing and in one cell of its face, in Nb, C at 1.2 Å, Nb at 2.5 Å"], "other_endings": ["in the same DFT with Nb₄AlC₃ ending in Al, Nb at 2.3 Å, which ranks 0.20 J/m² behind: contact potential +0.49 eV and work of separation 5.33 J/m²", "in the same DFT with Nb₂GaC ending in Ga, Nb at 2.2 Å, which ranks 0.47 J/m² behind: contact potential −0.26 eV and work of separation 5.11 J/m²"], "bonding": "shortest distance across 3.08 Å (Nb–Nb, the film's atom first); contacts within 1.17 times their covalent radii and 0.7 Å of both atoms' shortest: Nb–Nb 35.2 per nm² at 3.08–3.09 Å", "structure": {"cell_A": [[3.135, 0.0, 0.0], [-1.568, 2.715, 0.0], [0.0, 0.0, 38.4]], "symbols": "Al Nb C Nb C Nb C Nb Ga Nb C Nb Ga Nb C Nb", "substrate_atoms": 8, "positions_from_the_learned_potential_A": [[1.57, 0.9, 7.37], [3.13, 0.0, 9.58], [-0.0, 1.81, 10.76], [1.57, 0.91, 12.06], [1.57, 2.72, 13.39], [0.0, 1.81, 14.71], [1.57, 0.91, 16.04], [-0.0, 0.0, 17.23], [1.58, 2.69, 31.03], [0.01, 1.79, 28.93], [1.57, 0.89, 27.71], [1.57, 2.7, 26.49], [0.01, 1.79, 24.33], [1.57, 2.7, 22.17], [1.57, 0.89, 20.95], [0.0, 1.79, 19.72]], "relaxed_positions_A": [[1.57, 0.9, 7.37], [3.13, 0.0, 9.58], [-0.0, 1.81, 10.76], [1.57, 0.91, 12.06], [1.57, 2.71, 13.39], [0.0, 1.81, 14.72], [1.57, 0.9, 16.03], [-0.0, -0.0, 17.22], [1.58, 2.7, 31.02], [0.01, 1.8, 28.92], [1.57, 0.9, 27.7], [1.57, 2.71, 26.48], [0.01, 1.8, 24.32], [1.57, 2.71, 22.16], [1.57, 0.9, 20.92], [0.01, 1.8, 19.71]], "largest_force_eV_per_A": 0.049}, "run_times": ["structure search with the learned potential PET-MAD and D3 (16 atoms): 104 s on 16 vCPUs (AMD EPYC).", "r²SCAN+rVV10 relaxation of a slab in our DFT code, 7 runs (8 to 16 atoms): 16 to 37 s each on 16 vCPUs (AMD EPYC, Intel Xeon).", "r²SCAN+rVV10 single point of a slab in our DFT code, 7 runs (8 to 16 atoms): 7 to 29 s each on 16 vCPUs (AMD EPYC, Intel Xeon)."]}